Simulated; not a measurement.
{"formula": "Ca3Ni4Si4N3", "space_group": "I4/mmm", "property": "optical response and colour of a metal", "method": {"name": "r²SCAN", "program": "dft", "known_error": "In our tests on 21 metals, its reflectance near 633 nm missed the measured one by 4 percentage points in the median, but by 19 to 28 in copper, TiN and AuAl₂, and in an earlier test by 38 in VN."}, "notes": ["The spectrum is that of independent particles, without local fields or spin–orbit coupling. The free electrons' damping isn't calculated, but taken as 0.1 eV. The transitions between bands are smeared by 0.1 eV, and their lifetimes, which would smooth peaks and dips, are left out.", "A reflectance is a flat surface's at normal incidence, and the colour is that of its mirror reflection in daylight. They and ε are means over polarisations. The film is free-standing and has that mean ε, and the sunlight is AM1.5G. The sphere is far smaller than the wavelength, and a value for a range is a mean over photon energy. The dip is the lowest clear local minimum from 390 to 750 nm, and its place is only rough.", "The lowest plasmon is taken as the first energy at which ε₁ rises through zero with an ε₂ under 2, or under 5 if that zero is sharp. The strongest peak of energy loss can lie far higher. Over 8 eV ε₁ often grazes zero, so the plasmon can be many eV wide, and another zero could have counted. Its energy hasn't been tested against measurement."], "structure": {"cell": {"a": 3.629, "c": 29.314}, "sites": [["Ca", "2a", 0, 0, 0], ["Ca", "4e", 0, 0, 0.2901], ["Ni", "8g", 0, 0.5, 0.1039], ["Si", "4e", 0, 0, 0.1513], ["Si", "4e", 0, 0, 0.4411], ["N", "2b", 0, 0, 0.5], ["N", "4e", 0, 0, 0.2088]], "relaxed_in": "r²SCAN", "starting_structure": "a calculated one, made by putting other elements into a structure from the Materials Project or the Crystallography Open Database and relaxing it with the learned potential PET-OMat"}, "values": {"unscreened_plasma_energy_of_free_electrons_eV": 2.64, "least_unscreened_plasma_energy_over_polarisations_eV": 1.4, "polarisation_of_plasmon_and_onset": "across c", "lowest_plasmon_eV": 15.6, "interband_onset_eV": null, "reflectance_percent": {"450 nm": 32, "550 nm": 33, "633 nm": 33, "650 nm": 33}, "permittivity_at_633_nm": {"ε1": 2.1, "ε2": 6.9}, "dip_in_reflectance": {"wavelength_nm": 410, "reflectance_percent": 28}, "interband_ε2": {"0.5 eV": 68, "0.75 eV": 30, "1 eV": 16, "1.25 eV": 15, "1.5 eV": 8.6, "2 eV": 6.8, "3 eV": 6.5, "5 eV": 6.5}, "colour_CIELAB": {"L*": 64, "a*": -1, "b*": 1, "C*": 1}, "sunlight_absorbed_by_an_opaque_piece_percent": 55, "daylight_through_a_10_nm_film_percent": 51, "width_of_hyperbolic_range_eV": 0.0, "absorption_of_a_small_sphere_in_water_um2_per_um3": {"400 to 700 nm": 21, "700 to 1350 nm": 13}, "mean_interband_ε2_from_800_to_2500_nm": 24}, "ground_state": {"method": "r²SCAN", "program": "dft", "energy_above_hull_meV_per_atom": 31, "magnetic_order": "none"}, "notes_on_the_results": {"notes": ["The free electrons' plasma energy is 2.64 eV (3.1 across c and 1.4 along c). The plasmon is given for light polarised across c, where the crystal conducts best. That polarisation's ε₁ first rises through zero at 1.68 eV, but with an ε₂ of 7.2 that is too damped to count as a plasmon. The lowest zero that is sharp, or has little loss, is the plasmon at 15.60 eV.", "Up to 8 eV, the mean ε₂ of the transitions between bands has local peaks of 68 at 0.5 eV and 8.4 at 3.4 eV. For light polarised across c, the ε₂ of the transitions between bands is already over 1 at 0.3 eV, the lowest energy that is looked at, so no onset is given. A clear window, in which it stays under 1 just above the plasmon, is looked for only where the plasmon lies under 5 eV.", "At 633 nm, by axis, ε is 0.45 + 8.2i across c and 5.3 + 4.4i along c. Depending on the polarisation, it reflects 38% across c and 23% along c, a contrast of 15 points.", "Between 0.5 and 5 eV, a small sphere of it in water absorbs with its most prominent peak at 2.88 eV, where its cross-section for each volume is 27 μm² per μm³ and ε is 1.1 + 5.4i for the polarisation that absorbs most. By 5 eV that cross-section has risen further, to 49. The sphere's plasmon needs ε₁ near −3.5 and a small ε₂.", "From 4.95 eV to 6.20 eV, ε₁ is negative for one polarisation and positive for another, and that is the widest of several such stretches. But to count as hyperbolic it has to be larger in size than ε₂ in both, and no such range is 0.05 eV wide. Within that stretch it comes nearest at 5.52 eV, where ε is 2.3 + 4.3i across c and −1.4 + 5.9i along c."]}, "run_times": {"this_property": ["r²SCAN single point with independent-particle optics (14 atoms, 288 k-points, 164 bands, k·p interpolation between the k-points): 91 s on 4 vCPUs (AMD EPYC)."]}}